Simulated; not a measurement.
{"formula": "CaBi2O4", "space_group": "C2/m", "property": "surface energy and band edges", "of": {"face": "(1 0 -1)", "termination": "O, with O at 0.23 Å and Bi at 1.03 Å beneath it as cut"}, "method": {"name": "r²SCAN on a slab, with HSE06 for the band edges that are marked so", "program": "dft", "known_error": "In our tests on ten faces, ionisation energies were on average 0.4 eV off in HSE06 and 0.8 in r²SCAN, and up to 1.1 and 1.7 too low (MgO), and seven faces' affinities 0.3 and 0.4 eV off on average, and up to 0.9 and 1.2; the surface energy is untested."}, "notes": ["The cut breaks 5.4 Bi–O (2.59 Å) bonds per nm², besides 10.7 Bi–O (2.70 Å) contacts, for the two new faces together.", "The slab is bare and stoichiometric. A learned potential (PET-OMat) chose its cut and starting positions, from which r²SCAN relaxed it, with its middle held. A reconstruction may have been missed."], "values": {"surface_energy_J_per_m2": 0.42, "ionisation_energy_eV": 6.32, "electron_affinity_eV": 4.09, "ionisation_energy_hse06_eV": 6.78, "electron_affinity_hse06_eV": 3.87, "gap_at_face_eV": 2.24, "tensile_surface_stress_averaged_over_directions_N_per_m": -0.1, "outer_atoms_move_out_from_slab_middle_A": {"O": -0.18}}, "structure": {"cell": {"a": 11.241, "b": 3.519, "c": 6.653, "beta": 112.82}, "sites": [["Ca", "2a", 0, 0, 0], ["Bi", "4i", 0.2131, 0, 0.7294], ["O", "4i", 0.1831, 0, 0.3236], ["O", "4i", 0.368, 0, 0.0434]], "relaxed_in": "r²SCAN", "starting_structure": "a calculated one from the Alexandria database", "slab": {"atoms": 42, "thickness_A": 19.5, "surface_cell": {"a": 3.52, "b": 10.61, "gamma": 90.0}}}, "ground_state": {"method": "r²SCAN", "program": "dft", "energy_above_hull_meV_per_atom": 27, "magnetic_order": "none"}, "notes_on_the_results": {"notes": ["The values leave out spin–orbit coupling, which takes the crystal's gap from 2.24 to 2.17 eV, and can move both band edges.", "The remaining notes are on the crystal's structure and ground state.", "The crystal lies 27 meV per atom above another structure of this formula, one from the Materials Project in space group C2/c.", "Without spin–orbit coupling, a wide gap in r²SCAN of an oxide of Bi is typically within about 10% of the measured edge of absorption."]}, "run_times": {"this_property": ["The learned potential PET-OMat, first guess at the structure, which DFT may not use (7 atoms): 10 s on 4 vCPUs (AMD EPYC).", "The learned potential PET-OMat, screening and relaxations of candidate slabs, 3 runs (at most 128 atoms): from 29 s (1 face) to 2.8 min (15 faces) on 16 vCPUs (AMD EPYC), summing to 3.9 min.", "r²SCAN relaxation in a fixed cell, 6 runs (cell with vacuum): from 10 s (21 atoms, 15 k-points, 7 steps) to 29 s (42 atoms, 10 k-points, 6 steps) on 16 vCPUs (AMD EPYC), summing to 1.7 min.", "r²SCAN single point, 10 runs: from 8 s (7 atoms, 90 k-points) to 43 s (28 atoms, 12 k-points, cell with vacuum) on 4 vCPUs (AMD EPYC), summing to 3.9 min.", "r²SCAN single point, 2 runs (cell with vacuum): 14 s (28 atoms, 36 k-points) and 17 s (42 atoms, 12 k-points) on 16 vCPUs (AMD EPYC).", "r²SCAN single point with band energies, 3 runs (cell with vacuum): from 22 s (28 atoms, 18 k-points, bands at 31 k-points) to 34 s (42 atoms, 12 k-points, bands at 23 k-points) on 16 vCPUs (AMD EPYC), summing to 83 s.", "r²SCAN single point with band energies, 2 runs (7 atoms, bands at 1 k-point): 7 s (72 k-points) and 8 s (80 k-points) on 4 vCPUs (AMD EPYC).", "HSE06 single point with band energies (7 atoms, 80 k-points, bands at 2 k-points): 10 s on 16 vCPUs (AMD EPYC).", "HSE06 single point, 3 runs (cell with vacuum): from 29 s (21 atoms, 8 k-points) to 36 s (28 atoms, 8 k-points) on 16 vCPUs (AMD EPYC), summing to 96 s.", "Together these used 2.7 vCPU-hours.", "These runs were for 3 cuts of its faces together."]}}